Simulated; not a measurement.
{"material": "amorphous Al₆₁Mg₁₇B₁₄Si₈ oxide", "nominal_atomic_percent": {"Al": 24.85, "B": 5.7, "Mg": 6.92, "O": 59.27, "Si": 3.26}, "how_its_cells_were_made": "The learned potential PET-MAD-S 1.6 cooled 6 melts of about 98 atoms (starting temperature 3300 to 3700 K) at 92 to 100 K/ps, with its pressure corrected to DFT's, to 45% of their starting temperature, and then to 300 K in a few ps. VASP, in r²SCAN+rVV10 without spin, then relaxed each glass's atoms and volume at 0 K. Springs kept the hot anions from pairing. So fast a quench leaves more disorder than a real glass has, and the composition may really crystallise or unmix.", "cell": "Number 1 of 6. One cell's values scatter about the glass's.", "atoms_in_the_cell": {"Al": 24, "B": 6, "Mg": 7, "O": 58, "Si": 3}, "structure": {"method": "A learned potential's quench, last relaxed in r²SCAN+rVV10 by our DFT code.", "cubic_cell_side_angstrom": 10.184, "positions_angstrom": {"Al": [[3.14, 9.16, 0.04], [5.93, 7.29, 0.8], [6.31, 0.06, 2.31], [3.59, 0.62, 7.56], [8.83, 5.83, 1.7], [9.51, 0.33, 2.54], [0.06, 3.05, 1.65], [5.5, 8.15, 3.65], [8.15, 3.27, 6.54], [0.45, 9.68, 8.51], [9.13, 0.63, 5.79], [4.98, 2.84, 7.16], [2.43, 8.21, 2.91], [3.2, 5.26, 7.55], [6.22, 9.97, 7.28], [7.61, 9.77, 10.13], [9.98, 2.48, 8.7], [7.51, 3.83, 0.04], [7.65, 8.78, 4.86], [3.34, 6.41, 4.91], [2.51, 1.09, 2.29], [6.43, 5.32, 7.62], [0.71, 5.25, 3.85], [0.24, 8.24, 0.52]], "B": [[7.65, 1.74, 8.34], [4.25, 4.28, 5.0], [4.85, 7.6, 7.21], [9.55, 7.95, 6.77], [0.38, 4.63, 6.76], [8.2, 2.87, 3.76]], "Mg": [[2.46, 2.11, 9.57], [8.1, 5.8, 4.76], [0.85, 5.27, 9.49], [5.97, 4.83, 2.52], [10.17, 8.04, 3.96], [8.27, 6.95, 9.14], [4.93, 1.29, 4.63]], "O": [[0.76, 3.32, 10.02], [9.48, 6.21, 3.28], [4.73, 5.9, 1.27], [10.04, 9.27, 6.88], [9.66, 3.83, 7.49], [5.77, 0.66, 0.65], [6.95, 8.17, 9.86], [7.58, 9.77, 6.28], [3.72, 6.89, 6.73], [3.52, 2.16, 1.21], [8.8, 1.6, 7.38], [8.96, 9.81, 4.15], [7.05, 0.49, 8.67], [0.8, 1.32, 1.85], [7.34, 5.18, 9.12], [7.16, 6.22, 1.6], [4.8, 8.94, 7.4], [0.91, 1.15, 8.66], [5.68, 8.56, 1.99], [5.99, 3.39, 0.86], [6.13, 9.77, 4.1], [6.77, 2.73, 7.69], [8.87, 4.18, 1.1], [4.22, 7.77, 10.02], [7.97, 10.17, 1.65], [8.3, 2.36, 9.5], [9.78, 6.58, 0.34], [2.94, 9.61, 1.78], [9.32, 9.31, 9.68], [4.91, 3.16, 5.36], [4.85, 4.56, 7.72], [6.05, 7.0, 7.4], [3.46, 0.33, 9.26], [2.84, 5.58, 9.44], [0.13, 8.84, 2.12], [3.87, 7.85, 3.99], [0.53, 1.25, 5.27], [2.95, 1.19, 4.02], [4.62, 5.2, 4.05], [9.01, 7.6, 5.53], [3.42, 2.43, 7.87], [1.76, 6.65, 4.1], [6.8, 7.3, 4.38], [8.18, 2.27, 5.05], [5.57, 1.69, 2.83], [2.55, 10.15, 6.39], [1.54, 8.67, 9.55], [2.29, 7.07, 1.46], [8.93, 2.18, 2.81], [0.08, 4.81, 5.45], [3.12, 4.73, 5.69], [5.14, 1.04, 6.67], [1.03, 4.07, 2.66], [1.41, 5.1, 7.52], [7.42, 4.83, 6.29], [7.6, 4.08, 3.57], [9.58, 7.1, 7.78], [1.56, 9.23, 4.14]], "Si": [[5.17, 2.03, 1.27], [1.85, 0.39, 5.02], [3.44, 6.45, 0.48]]}}, "density": {"method": "The volume that VASP's r²SCAN+rVV10 gave after the learned potential's quench.", "known_error": "It was 4% from the measured density (root mean square) in 45 oxide glasses and dense films.", "g_per_cm3": 2.98}, "thermal_conductivity": {"method": "Calculated by the harmonic theory of Allen and Feldman, in r²SCAN+rVV10 without spin, by our plane-wave PAW DFT code. That relaxed the cell's atoms again at its volume, to 0.003 eV/Å, and found its force constants by perturbation theory, at 500 eV and Γ. They were interpolated to 4×4×4 wavevectors, with the long-ranged forces of the Born charges. A mode's diffusivity sums its couplings to the others by the heat flux, and we gave that sum's delta function a Gaussian's standard deviation of 1.6 meV, which is four spacings of the lower half of the modes. The modes have Bose–Einstein statistics, and the structure is frozen at every temperature. Anharmonicity, the long free paths of sound waves, any electrons' heat and a film's interfaces are left out.", "known_error": "It usually reads low, and it failed its check on films. For about 55 bulk oxide glasses at room temperature, it gave a median 0.8 of the measured value, and 0.65 to 1.1 for eight in ten. About a quarter of those were measured as diffusivities, which we multiplied by our own heat capacities. For 19 oxide and nitride films the median was 0.8 too, but that range was 0.5 to 1.6, and it predicted the changes between one laboratory's films no better than assuming none. In–Zn and In–Ga–Zn oxides read 0.45 to 0.75, and no oxide of Hf or Zr could be checked. Other temperatures are nearly unchecked, and the cold values can be much lower still, as Si₃N₄'s was at 100 K.", "at_300_k_w_per_m_k": 1.27, "along_x_y_and_z_at_300_k_w_per_m_k": [1.3, 1.2, 1.32], "by_temperature_w_per_m_k": {"100 K": 0.522, "150 K": 0.806, "200 K": 1.01, "250 K": 1.16, "300 K": 1.27, "400 K": 1.41, "500 K": 1.49, "600 K": 1.54}}, "dielectric_response": {"method": "Perturbation theory in r²SCAN+rVV10 by our DFT code, on a shifted 2×2×2 mesh, with the ions' part from the harmonic modes at Γ. One soft mode can dominate that part in a cell.", "known_error": "These weren't themselves checked against measurements. In 356 oxide cells both constants were a median 2% above those of a method in VASP, whose static constant erred by about 25% against measured oxides. That one was 1.6 to 1.8 times too high for five of nine films with much La or Zr, and only 0.4 to 0.6 of the four highest measured constants, those of Nb₂O₅, SrTa₂O₆, LaLuO₃ and a bismuth borate.", "electronic_dielectric_constant": 2.69, "static_dielectric_constant": 8.06, "mean_born_charges_e": {"Al": 2.74, "B": 2.15, "Mg": 2.09, "O": -1.76, "Si": 3.0}}, "run_times": ["r²SCAN+rVV10 relaxation, perturbation theory with a field and Allen–Feldman sums in our DFT code (98 atoms): 310 s on 16 vCPUs (AMD EPYC)."]}